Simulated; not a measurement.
{"formula": "Ga3AlAs4", "space_group": "P-43m", "property": "a dopant's or impurity's charge states, levels and formation energy", "of": {"defect": "Mg on Ga's site"}, "series": ["Guests on Ga's site in Ga3AlAs4 (P-43m)", "Mg on Ga's site in different crystals"], "results": {"r²SCAN": {"method": {"name": "r²SCAN supercell at one k-point, searched from several starting structures in PBEsol, corrected for its size, and set against HSE06's band edges, with the energies of the states that are stable or nearly so from a larger supercell of 96 atoms at four k-points", "program": "VASP 6.6.1 for the supercells and the alignment of the band edges, and our DFT code for the host's permittivities, gap in HSE06 and competing phases, with our own scripts for the search, the relaxations and the size correction", "known_error": "As it's run here, 23 levels of single acceptors were 0.20 eV from measured ones on average, or 48% of their mean depth, and mostly too deep. It gave no value for 1 more, which may be the harder ones. The tests of the method as it's run here weren't blind: the calculation, and our rules for which values count, were refined after results on those cases had been seen, though nothing was fitted to them. With earlier builds and no larger supercell, a blind test missed our pass mark on 15 acceptors, whose depths were 0.20 eV from measured ones on average (75% of the mean depth), and mostly too large. Formation energies were checked only for 8 interstitial 3d metals in Si, and were 0.43 eV (16%) from measured ones on average, and mostly too low.", "formation_energies": "They are VASP's, all raised by 0.02 eV, which is our DFT code's difference from it on single points at a charge of −1, each with its own elements. That is because VASP's PAW files here are lighter."}, "values": {"host_band_gap_in_HSE06_eV": 1.67, "stable_charges": [0, -1], "transition_levels": [{"charges": "0/-1", "rests_on": "a hydrogen-like model with r²SCAN's band mass", "above_valence_band_eV": 0.04, "below_conduction_band_eV": 1.63, "kind": "shallow acceptor"}], "formation_energy_with_fermi_level_at_valence_band_top_eV": {"0": 1.13, "-1": 1.17}, "formation_energy_with_fermi_level_in_mid_gap_eV": 0.34, "growth_for_these_energies": {"favours_the_defect": "most", "chemical_potentials_from_elements_at_0_K_eV": {"Mg": -1.28, "Ga": -0.85}, "in_equilibrium_with": ["solid MgAs₄ from the Materials Project", "solid GaAs from the Materials Project", "solid Mg₃As₂ from the Materials Project"]}}, "bader_charges": {"method": "Bader's partition of r²SCAN's density in our DFT code, on VASP's structures and spins, in units of e. They are usually much smaller than formal charges.", "by_the_cell's_charge": {"−1": {"guest": 1.59, "atom_that_it_replaces": 0.77, "nearest_neighbours": [{"element": "As", "count": 4, "mean_charge": -1.41, "in_the_perfect_crystal": -1.1}]}}}, "second_code": {"method": "Our DFT code repeated the stable states in r²SCAN as single points on VASP's structures and spins, with its own PAW files and its own energies of the elements. It then searched each for a lower electronic state, with the spin free and the atoms held. The structures, the band edges, any change in a larger supercell and any hydrogen-like estimate are taken from the first calculation, so those aren't checked.", "formation_energy_from_the_elements_in_mid_gap": {"VASP_eV": -0.12, "dft_eV": -0.1, "difference_as_percent": 16.4}, "search_by_charge": {"−1": "It found no state more than 0.05 eV lower."}}}, "HSE06": {"method": {"name": "HSE06 supercell at one k-point, with the atoms relaxed from where r²SCAN left them after a search in PBEsol, and corrected for its size, with r²SCAN's changes of energy in a larger supercell of 96 atoms at four k-points", "program": "Our DFT code, after the semilocal runs in VASP 6.6.1, with our own scripts for the search, the relaxations and the size correction", "known_error": "As it's run here, 22 levels of single acceptors were 0.12 eV from measured ones on average, or 29% of their mean depth. It gave no value for 2 more, which may be the harder ones. The tests of the method as it's run here weren't blind: the calculation, and our rules for which values count, were refined after results on those cases had been seen, though nothing was fitted to them."}, "values": {"host_band_gap_eV": 1.67, "stable_charges": [0, -1], "transition_levels": [{"charges": "0/-1", "rests_on": "a hydrogen-like model with r²SCAN's band mass", "above_valence_band_eV": 0.04, "below_conduction_band_eV": 1.63, "kind": "shallow acceptor"}]}}, "DD-RSH-CAM": {"method": {"name": "DD-RSH-CAM supercell at one k-point, with the atoms relaxed from where r²SCAN left them after a search in PBEsol, and corrected for its size, with r²SCAN's changes of energy in a larger supercell of 96 atoms at four k-points", "program": "Our DFT code, after the semilocal runs in VASP 6.6.1, with our own scripts for the search, the relaxations and the size correction", "known_error": "As it's run here, 20 levels of single acceptors were 0.53 eV from measured ones on average, or 122% of their mean depth, and mostly too deep. We count that as a miss. It gave no value for 4 more, which may be the harder ones. The tests of the method as it's run here weren't blind: the calculation, and our rules for which values count, were refined after results on those cases had been seen, though nothing was fitted to them."}, "values": {"host_band_gap_eV": 1.89, "stable_charges": [0, -1], "transition_levels": [{"charges": "0/-1", "rests_on": "a hydrogen-like model with r²SCAN's band mass", "above_valence_band_eV": 0.04, "below_conduction_band_eV": 1.85, "kind": "shallow acceptor"}]}}}, "agreement": "The functionals r²SCAN, HSE06 and DD-RSH-CAM agree that this defect can turn negative (an acceptor level), and that it is stable at a charge of 0 and −1. A level counts here however deep it is, and needn't dope the crystal. The one level that can be compared is (0/−1): r²SCAN, HSE06 and DD-RSH-CAM make it shallow by the same hydrogen-like model, and differ by under 1% of the gap. These results aren't independent: the hybrids start from r²SCAN's structures and spins, or from each other's, and try no other charge, and r²SCAN takes HSE06's band edges.", "formation_energy_from_the_elements_in_mid_gap": {"about": "The guest comes from its element at 0 K, and any atom that it replaces returns to its own, so no compound limits their chemical potentials. The Fermi level is in the middle of HSE06's gap, and each method has its own lowest charge there. The elements have r²SCAN's structures and magnetic orders in each method, but for weak moments and moves worth under 0.05 eV, and any change that r²SCAN found in a larger supercell is added in each. Unless it's noted otherwise, the r²SCAN and rev-vdW-DF2 values are VASP's, shifted by our DFT code's difference from it on single points in r²SCAN. The HSE06 value comes from the same code and supercells as its levels, with no dispersion forces. The rev-vdW-DF2 value comes from single points in VASP on r²SCAN's structures and spins, at each charge within 0.5 eV of the lowest in r²SCAN. HSE06's and rev-vdW-DF2's formation energies haven't been checked against measurements.", "r²SCAN": {"program": "VASP, shifted towards our DFT code", "charge": -1, "energy_eV": -0.1}, "HSE06": {"program": "our DFT code", "charge": -1, "energy_eV": 0.07, "by_charge_with_fermi_level_at_valence_band_top_eV": {"−1": 0.91}}, "rev-vdW-DF2": {"program": "VASP, shifted towards our DFT code", "charge": -1, "energy_eV": -0.05}, "agreement": {"on_the_sign": "too near zero to tell", "spread_eV": 0.17}}, "explaining_quantities": {"about": "These are for the first supercell, and the charges that came out stable, except those whose energy is only an estimate. Each functional relaxes from the last one's structure, and stops once it's predicted to gain under 8 meV more (16 in r²SCAN, after its first step), so distances may be a few hundredths of an Å off its own minimum, or still the last one's. One k-point can split bonds that should be equal, by as much as 6% for a soft centre in a narrow gap, and so a splitting of that size doesn't show a real distortion. A guest's move off its site may be false too. Orbitals are Kohn–Sham ones at the supercell's one k-point, which misses the band edges, and count from that functional's own valence-band top with no correction for the cell's charge, so they aren't transition levels. The nearest atoms needn't all be bonded.", "host_band_edges_on_r²SCAN's_structure_with_the_mean_potentials_aligned": {"r²SCAN": {"valence_band_top_eV": 0.0, "conduction_band_bottom_eV": 1.28}, "HSE06": {"valence_band_top_eV": -0.18, "conduction_band_bottom_eV": 1.49}}, "host_static_permittivity_in_r²SCAN_principal_values": [12.6, 12.6, 12.6], "r²SCAN": {"moments_and_shares": "within VASP's atomic spheres", "nearest_atoms_of_the_replaced_atom_Å": {"As": [2.46, 2.46, 2.46, 2.46]}, "by_charge": {"-1": {"no_atom_moved_in_this_functional": true, "nearest_atoms_Å": {"As": [2.54, 2.54, 2.54, 2.54]}, "guest_off_its_site_Å": 0.0, "largest_move_of_a_host_atom_Å": 0.08, "the_cell's_moment_μB": 0, "highest_filled_orbital": {"eV": -0.46, "percent_on_the_guest": 2}, "lowest_empty_orbital": {"eV": 1.99, "percent_on_the_guest": 0}}}}, "HSE06": {"moments_and_shares": "Hirshfeld's and Voronoi's, in our DFT code", "nearest_atoms_of_the_replaced_atom_Å": {"As": [2.46, 2.46, 2.46, 2.46]}, "by_charge": {"-1": {"no_atom_moved_in_this_functional": true, "nearest_atoms_Å": {"As": [2.54, 2.54, 2.54, 2.54]}, "guest_off_its_site_Å": 0.0, "largest_move_of_a_host_atom_Å": 0.08, "the_cell's_moment_μB": 0, "highest_filled_orbital": {"eV": -0.51, "percent_on_the_guest": 4}, "lowest_empty_orbital": {"eV": 2.33, "percent_on_the_guest": 1}}}}, "DD-RSH-CAM": {"moments_and_shares": "Hirshfeld's and Voronoi's, in our DFT code", "nearest_atoms_of_the_replaced_atom_Å": {"As": [2.46, 2.46, 2.46, 2.46]}, "by_charge": {"-1": {"no_atom_moved_in_this_functional": true, "nearest_atoms_Å": {"As": [2.54, 2.54, 2.54, 2.54]}, "guest_off_its_site_Å": 0.0, "largest_move_of_a_host_atom_Å": 0.08, "the_cell's_moment_μB": 0, "highest_filled_orbital": {"eV": -0.48, "percent_on_the_guest": 4}, "lowest_empty_orbital": {"eV": 2.37, "percent_on_the_guest": 1}}}}}, "structure": {"host": {"relaxed_in": "r²SCAN", "relaxed_by": "our DFT code", "cell": {"a": 5.671}, "sites": [["Ga", "3c", 0, 0.5, 0.5], ["Al", "1a", 0, 0, 0], ["As", "4e", 0.2498, 0.2498, 0.2498]], "starting_structure": "an ordered model of a disordered alloy, made by putting other elements into a structure from the Materials Project or the Crystallography Open Database and relaxing it with the learned potential PET-OMat"}, "defect_in_r²SCAN": {"supercell_vectors_Å": [[-5.671, -5.671, 5.671], [-5.671, 5.671, 5.671], [-5.671, 0.0, -11.342]], "the_16_nearest_atoms_from_the_guest_by_charge_Å": {"-1": [["As", 1.45, -1.48, -1.46], ["As", -1.46, 1.46, -1.47], ["As", 1.46, 1.47, 1.47], ["As", -1.45, -1.49, 1.46], ["Ga", -2.84, -0.05, 2.83], ["Ga", 2.84, -0.05, -2.83], ["Ga", -2.84, 2.84, -0.03], ["Ga", 2.84, 0.02, 2.84], ["Ga", 2.85, 2.84, 0.03], ["Al", 0.03, 2.84, 2.85], ["Ga", -2.84, 0.02, -2.85], ["Al", -0.03, 2.85, -2.85], ["Ga", 2.85, -2.87, -0.04], ["Ga", -2.85, -2.87, 0.04], ["Al", 0.03, -2.86, -2.85], ["Al", -0.03, -2.87, 2.85]]}}}, "notes": {"on all the methods": ["Charges from +1 to −1 were calculated, in a supercell of 48 atoms whose images lie 9.8 Å apart. There, at one mean-value k-point, away from Γ, VASP relaxed 13 defect structures with PBEsol, and then, with r²SCAN, the best at each charge that the defect held. A relaxation stops, often at its first step in the second functional, once it is predicted to gain under 4 meV more in the first or 8 meV in the second (16 after its first step), and that gain is counted. One that runs out of steps may have up to 50 meV left. The size correction (after Kumagai and Oba) uses a static permittivity of 12.6. Of the structures in PBEsol, 4 began from random distortions, at a charge of −1. Where PBEsol left other forms near the best there, the lowest few were relaxed in r²SCAN too. That stage found no clearly lower state that is counted.", "At a charge of −1, it has 4 As at 2.54 Å, where Ga had 4 As at 2.46 Å.", "Only the nearest neighbours are listed, so longer bonds may be left out.", "Every value leaves out spin–orbit coupling, which in r²SCAN narrows the host's gap by 0.10 eV (8%).", "The host was relaxed with its symmetry kept. On a coarser k-mesh that both codes took, VASP's gap with the supercell's PAW files differs from our DFT code's in HSE06 by −0.017 eV (−1.0%), and in DD-RSH-CAM by −0.084 eV (−4.5%). The conduction-band bottom is set by our DFT code's gap, so depths below it from VASP's cells would change by as much against VASP's own.", "DD-RSH-CAM's share of exact exchange comes from the electronic permittivity in r²SCAN, and wasn't made self-consistent. Fitted to the screening in the random-phase approximation on r²SCAN's bands, its inverse range is 1.20 Å⁻¹.", "The search can still miss a lower structure. In 91 settled defects of a random sample, twelve further random starting structures at each charge that they held lowered the least energy at some Fermi level by over 0.1 eV in 11, in r²SCAN's first supercell. The median of those falls was 0.4 eV (17% of the gap), and the largest 1.9 eV. Counting unstable charges too, 27 of 424 states fell by over 0.1 eV. This record's values include no such further random structures.", "To scale any error here, 0.1 eV is 6% of this crystal's gap in HSE06. The tests and other runs of ours that the methods' notes cite mostly used earlier builds of the programs."], "on r²SCAN": ["Aligned by the mean electrostatic potential, HSE06's valence-band top lies 0.18 eV below r²SCAN's, and its conduction-band bottom 0.21 eV above r²SCAN's, whose gap is 1.28 eV with the supercell's settings. Unless it is said below, a deep level stays put while those edges move, so its depth changes by that edge's shift.", "With r²SCAN, VASP also relaxed the states that are stable or nearly so in a larger supercell, of 96 atoms whose images lie 13.9 Å apart, and corrected them likewise. That changed their energies by 0.00 eV at −1. In that cell they and the perfect crystal were last relaxed with four k-points in place of one, which by itself changed their energies by up to 0.01 eV. The results include those changes, while the structures are the first cell's. Any other charge takes the change of the nearest one that was repeated. Counting from the valence-band top, the first cell alone gave (0/−1) shallow, about 0.043 eV from the valence-band top by a hydrogen-like model.", "The level (0/−1) is shallow: no deeper state of its hole was found by a search that began in PBEsol, and a hydrogen-like model with a calculated band mass of 0.5 free-electron masses binds it by roughly 0.043 eV.", "These energies put the crystal 3 meV per atom above its competing phases of other formulas, which is within the functional's error, so it is taken as level with them, which narrows the chemical potentials' range or fixes them.", "With the Fermi level less than 0.50 eV below the conduction-band bottom its energy is below zero, so it would form until it had pushed the Fermi level back.", "The chemical potentials rest on energies at 0 K in r²SCAN, by our DFT code, of the elements, the host and any competing phases, each relaxed within its symmetry and searched for lower magnetic states in small cells. Those phases were picked from lists of known and predicted crystals by earlier calculations and learned potentials' estimates, so one may have been missed. Unmeasured cells that seem to be only the host with a little of the guest weren't counted."], "on HSE06": ["Our DFT code then relaxed the perfect cell and two of the defect's structures in HSE06, on the same lattice. The perfect cell's atoms hardly moved. The valence-band top and the gap of 1.67 eV are HSE06's by our DFT code for the crystal's own cell, whose atoms were relaxed likewise, but on a k-mesh and with its symmetry kept. That hardly changed the gap.", "At each structure's end our DFT code searched for a lower electronic state, with the net spin free. The atoms were held in that search, so it can miss a state that is lower only once they have moved. For the states that count it found none more than 0.03 eV lower.", "With r²SCAN, VASP also relaxed the states that are stable or nearly so in a larger supercell, of 96 atoms whose images lie 13.9 Å apart, and corrected them likewise. That changed their energies by 0.00 eV at −1. In that cell they and the perfect crystal were last relaxed with four k-points in place of one, which by itself changed their energies by up to 0.01 eV. HSE06 wasn't run in that cell, and its energies at those charges are given the same changes. Any other charge takes the change of the nearest one that was repeated.", "As the Fermi level rises through the gap, the defect's charge goes from 0 to −1. (0/−1) is shallow: no deeper state of its hole was found, and a hydrogen-like model with a calculated band mass of 0.5 free-electron masses binds it by roughly 0.043 eV. No positive state was found to be stable in the gap.", "Counting from the valence-band top, the study from r²SCAN's energies, in the same gap, has (0/−1) shallow, about 0.043 eV from the valence-band top by a hydrogen-like model.", "The defect's own relaxation in HSE06 gained 0.01 eV at 0 and 0.00 eV at −1.", "A shallow level's depth isn't the hybrid's own, since the model takes the mass and permittivity that the study in r²SCAN used."], "on DD-RSH-CAM": ["Our DFT code then relaxed the perfect cell and two of the defect's structures in DD-RSH-CAM, on the same lattice. The perfect cell's atoms moved by up to 0.01 Å, which gained 0.01 eV, and the defect's structures were given the same moves beforehand. The valence-band top and the gap of 1.89 eV are DD-RSH-CAM's by our DFT code for the crystal's own cell, whose atoms were relaxed likewise, but on a k-mesh and with its symmetry kept. That widened the gap by 0.01 eV. DD-RSH-CAM's share of exact exchange falls from 100% at short range to 9% at long range, which is the inverse of the crystal's electronic permittivity, and is half way between at 0.4 Å.", "At each structure's end our DFT code searched for a lower electronic state, with the net spin free. The atoms were held in that search, so it can miss a state that is lower only once they have moved. For the states that count it found none more than 0.03 eV lower.", "With r²SCAN, VASP also relaxed the states that are stable or nearly so in a larger supercell, of 96 atoms whose images lie 13.9 Å apart, and corrected them likewise. That changed their energies by 0.00 eV at −1. In that cell they and the perfect crystal were last relaxed with four k-points in place of one, which by itself changed their energies by up to 0.01 eV. DD-RSH-CAM wasn't run in that cell, and its energies at those charges are given the same changes. Any other charge takes the change of the nearest one that was repeated.", "As the Fermi level rises through the gap, the defect's charge goes from 0 to −1. (0/−1) is shallow: no deeper state of its hole was found, and a hydrogen-like model with a calculated band mass of 0.5 free-electron masses binds it by roughly 0.043 eV. No positive state was found to be stable in the gap.", "Counting from the valence-band top, the study from r²SCAN's energies, in HSE06's gap of 1.7 eV, has (0/−1) shallow, about 0.043 eV from the valence-band top by a hydrogen-like model.", "The defect's own relaxation in DD-RSH-CAM gained 0.01 eV at 0 and 0.00 eV at −1.", "A shallow level's depth isn't the hybrid's own, since the model takes the mass and permittivity that the study in r²SCAN used."]}, "run_times": ["HSE06 single point, with a search for lower states, in our DFT code (48 atoms): 113 s on 8 vCPUs (AMD EPYC).", "HSE06 relaxation, with a search for lower states, in our DFT code, 3 runs (48 atoms): 70 to 402 s each on 8 vCPUs (AMD EPYC, Intel Xeon).", "HSE06 band edges of the host in our DFT code (8 atoms): 5 s on 16 vCPUs (AMD EPYC).", "HSE06 relaxation of the host's own cell in our DFT code (8 atoms): 14 s on 8 vCPUs (AMD EPYC).", "HSE06 band edges of the host in our DFT code (8 atoms): 12 s on 8 vCPUs (AMD EPYC).", "DD-RSH-CAM single point, with a search for lower states, in our DFT code (48 atoms): 141 s on 8 vCPUs (AMD EPYC).", "DD-RSH-CAM relaxation, with a search for lower states, in our DFT code, 3 runs (48 atoms): 105 to 779 s each on 8 vCPUs (AMD EPYC).", "DD-RSH-CAM band edges of the host in our DFT code (8 atoms): 8 s on 16 vCPUs (AMD EPYC).", "DD-RSH-CAM relaxation of the host's own cell in our DFT code (8 atoms): 29 s on 8 vCPUs (Intel Xeon).", "DD-RSH-CAM band edges of the host in our DFT code (8 atoms): 76 s on 8 vCPUs (Intel Xeon).", "HSE06 single point of a reference in our DFT code, 2 runs (2 to 4 atoms): 17 to 23 s each on 8 vCPUs (AMD EPYC).", "r²SCAN single point, with a search for lower states, in our DFT code, 2 runs (48 atoms): 27 to 47 s each on 8 vCPUs (AMD EPYC).", "r²SCAN single point of a reference in our DFT code, 2 runs (2 to 4 atoms): 4 s each on 8 vCPUs (AMD EPYC)."]}